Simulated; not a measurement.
{"formula": "NiRhF6", "space_group": "R-3", "property": "orbital make-up of the electronic states", "method": {"name": "r²SCAN+U (U = 2.4 eV on Ni), with Löwdin's projections of the states", "program": "our DFT code", "known_error": "In our tests on eleven compounds of Cr to Ni, VASP's U, which acts on other orbitals than our DFT code's, gave the d states 1 to 9 points more of the valence edge, in one made the lowest empty state another band's, and moved the d states' centre up by up to 0.4 eV and the anion's p down by up to 0.6 in the five where those were compared, while another choice of orbitals often changes a share by 10 to 60% of itself."}, "notes": ["Our DFT code projects the states on free atoms' orbitals, made orthogonal by Löwdin's method, and our own script averages over energy, so counts and shares are approximate.", "A shell's centre is the mean energy of the middle 80% of its filled states, over all its element's atoms, and its marks are the means around their 10% and 90% points. Its count includes its share of the bonds, so a formally empty shell has one too.", "What a shell has below the lowest energy that is counted, as in the 2s bands of N, O and F, is left out, so its count can be short.", "Energies are from the valence-band top, and states are counted down to −12 eV. A shell may have gaps between its marks, so its centre is a mean and needn't be a level. Weight in a distant band can pull a mark far out, and the centre too.", "The U lowers the filled states of the shell that it acts on and raises the empty ones, so these figures depend on its size.", "The shares of the highest filled and the lowest empty state are means over any states that are degenerate with them. Those within 0.3 eV can differ, since a flatter band nearby can outweigh that state.", "The rest of the states lies in shells that aren't named, such as most elements' outer s, or in no orbital, as between the atoms. Most metals' empty p shells aren't projected on, so their neighbours' counts and shares take in part of that weight.", "The remaining notes are on the crystal's structure and ground state.", "r²SCAN+U can choose the wrong magnetic order, or give one to a crystal that really has none."], "caution": "The crystal's structure or ground state is in some doubt; see the notes after the results.", "values": {"filled_shells": {"Ni 3d": {"electrons_per_atom": 8.1, "centre_eV": -2.49, "lower_mark_eV": -5.5, "upper_mark_eV": -1.2}, "Rh 4d": {"electrons_per_atom": 6.6, "centre_eV": -3.14, "lower_mark_eV": -6.7, "upper_mark_eV": -0.1}, "F 2p": {"electrons_per_atom": 5.6, "centre_eV": -3.87, "lower_mark_eV": -6.2, "upper_mark_eV": -1.7}}, "shares_within_0.3_eV_of_the_valence_band_top_percent": {"Rh 4d": 58, "F 2p": 35, "Ni 3d": 5, "the rest": 2}, "shares_within_0.3_eV_of_the_conduction_band_bottom_percent": {"Rh 4d": 65, "F 2p": 32, "Ni 3d": 2, "the rest": 1}, "shares_of_the_highest_filled_state_percent": {"Rh 4d": 60, "F 2p": 37, "Ni 3d": 2, "the rest": 1}, "shares_of_the_lowest_empty_state_percent": {"Rh 4d": 68, "F 2p": 31, "the rest": 1}, "other_spins_edge_below_the_valence_band_top_eV": 0.16, "other_spins_edge_above_the_conduction_band_bottom_eV": 2.01, "top_and_bottom_have_opposite_spins": false}, "structure": {"cell": {"a": 4.933, "c": 13.535}, "sites": [["Ni", "3a", 0, 0, 0], ["Rh", "3b", 0, 0, 0.5], ["F", "18f", 0.01, 0.3584, 0.2495]], "relaxed_in": "r²SCAN+U (U = 2.4 eV on Ni)", "starting_structure": "a calculated one from the Materials Project"}, "ground_state": {"method": "r²SCAN+U", "program": "our DFT code", "energy_above_hull_meV_per_atom": 0, "magnetic_order": "ferromagnetic"}, "notes_on_the_results": {"notes": ["The remaining notes are on the crystal's structure and ground state.", "The electrons with a U may settle in several states, and this is the lowest that a search found in this cell.", "The crystal has moments on Rh, which has no U, and in our tests on such compounds the gap in r²SCAN+U was typically a third of HSE06's.", "The ground state leaves out spin–orbit coupling, which is strong on Rh, and can change or remove the moments, and with them the order and any gap."]}, "run_times": {"this_property": ["Our DFT code, r²SCAN+U single point with density of states (8 atoms, 7×7×7 k-mesh, 14×14×14 k-mesh for the density of states, spin-polarised): 44 s on 16 vCPUs (Intel Xeon)."]}}